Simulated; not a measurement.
{"formula": "NpV2O6", "space_group": "C2/m", "property": "relaxed structure and formation energy", "method": {"name": "r²SCAN+U (U = 1 eV on Np and 1 eV on V)", "program": "dft", "known_error": "On 18 oxides and halides of Np and Pu in our tests, each left out of the fit of its elements' energies, it missed measured formation enthalpies by 0.04 eV per atom on average, but, partly against estimated enthalpies, it put some halides 0.05 to 0.27 too low."}, "notes": ["A learned potential took the relaxation's first steps, and DFT finished it. No distortion of lower symmetry was looked for, except any that an order of spins or orbitals brings, so the crystal may be unstable against one.", "The values with spin–orbit coupling rest on a further run, with no atom moved and the spins started along c. All the others leave it out.", "The hull is built from a list of measured and predicted phases of these elements, in the same method. Most of those were relaxed by a learned potential and then loosely by DFT, which in a few left the potential's cell as it was.", "The energies of the metals with a U, and of O₂, F₂ and Cl₂, each have a shift that is fitted to measured formation enthalpies.", "A label such as O1 counts that element's sites, in the structure's order.", "The formation energy is relative to Np's fitted energy, V's fitted energy and O₂'s fitted energy.", "The moments on neptunium are the spins alone, without the orbital moment, which opposes the spin and is usually as large or larger. The real moments on neptunium, and their order, may be quite different, or they may vanish.", "Neptunium has no stable isotope, so this crystal is radioactive.", "The formation energy isn't corrected for spin–orbit coupling.", "In our tests on oxides, the gap in r²SCAN with a U missed measured ones by 0.5 eV on average, and was about as often too wide as too narrow.", "r²SCAN+U can choose the wrong magnetic order, or give one to a crystal that really has none.", "With a U, an order of the d orbitals can distort a crystal far more than it really does."], "caution": "Some of these results are doubtful; see the notes after them.", "structure": {"cell": {"a": 4.918, "b": 8.909, "c": 4.833, "beta": 91.1}, "sites": [["Np", "2a", 0, 0, 0], ["V", "4h", 0, 0.338, 0.5], ["O", "4i", 0.3597, 0, 0.7206], ["O", "8j", 0.188, 0.1787, 0.2813]], "relaxed_in": "r²SCAN+U (U = 1 eV on Np and 1 eV on V)", "before_relaxation": {"source": "a guess, made by putting other elements into another crystal's structure, and relaxing or resizing it with learned potentials", "space_group": "P-31m", "cell": {"a": 4.997, "c": 4.827}, "sites": [["Np", "1a", 0, 0, 0], ["V", "2d", "1/3", "2/3", 0.5], ["O", "6k", 0.3594, 0, 0.2796]]}}, "values": {"formation_energy_eV_per_atom": -2.851, "energy_above_hull_meV_per_atom": 13, "band_gap_eV": 0.99, "gap_is_direct": false, "least_direct_gap_eV": 1.05, "density_g_per_cm3": 6.82, "volume_Å3_per_atom": 11.76, "magnetic_order": "ferromagnetic", "kind_of_order_is_decided_in_this_method": false, "net_moment_μB_per_formula_unit": 5.0, "band_gap_with_spin_orbit_eV": 0.99, "dimensions_of_bonding": 3, "is_polar": false, "nearest_neighbours_Å": {"V–O": 1.85, "Np–O": 2.25}, "neighbours": {"Np": "6 O (2 at 2.25 and 4 at 2.28 Å) [NpO₆ octahedron]", "V": "6 O (2 at 1.85, 2 at 1.93 and 2 at 2.01 Å) [VO₆ octahedron, angles 82 to 94°]", "O1": "2 V at 1.93 Å (97° apart) and 1 Np at 2.25 Å", "O2": "2 V at 1.85 and 2.01 Å (98° apart) and 1 Np at 2.28 Å"}, "shortest_distances_of_other_pairs_Å": {"V–V": 2.89, "Np–V": 3.71}, "lowest_mixture_of_other_formulas": [{"formula": "VO2", "space_group": "P2_1/c", "share_of_atoms": 0.667, "formation_energy_eV_per_atom": -2.465, "structure_is_from": "our own calculations"}, {"formula": "NpO2", "space_group": "Fm-3m", "share_of_atoms": 0.333, "formation_energy_eV_per_atom": -3.662, "structure_is_from": "the Materials Project"}], "energy_above_that_mixture_meV_per_atom": 13}, "notes_on_the_results": {"notes": ["The crystal's relaxation began in space group P-31m with 9 atoms in the primitive cell, and didn't keep that symmetry.", "Through its 6 O, Np shares corners with 12 V. Through its 6 O, V shares edges with 3 V, and corners with 6 Np.", "No other structure of this formula was found to lie lower.", "The magnetic order is undecided, since an order that lay near or below parallel spins in rougher runs has no final run on this structure.", "Occupations of the f and d shells' natural orbitals, out of 1 for each spin, with U = 1 eV on Np and 1 eV on V: Np, majority 0.99 × 2, 0.98, 0.18, 0.12 × 2, 0.01 and minority 0.10, 0.09 × 2, 0.03 × 2, 0.02, 0.00; V, majority 0.96, 0.37, 0.29, 0.25, 0.23 and minority 0.32, 0.28, 0.17 × 2, 0.11. These 5f orbitals are found without spin–orbit coupling, which would mix them, so the real states are combinations of them.", "The electrons with a U may settle in several states, and this is the lowest that a search found in this cell. The orbitals with a U have less symmetry than the starting structure, and the atoms were free to follow.", "The band gap is indirect, from the zone-boundary point k = (0, 1, 0.5) to a point near k = (0.18, 0.58, 0.04). Both edges of the gap belong to the majority spin. The least direct gap within one spin lies at a point near k = (0.43, 0.02, 0.12). Here k is in the reciprocal axes of the conventional cell."]}, "run_times": {"relaxation_and_ground_state": ["The learned potential PET-OMat, first guess at the structure, which DFT may not use (9 atoms): 8 s on 4 vCPUs (Intel Xeon).", "r²SCAN+U single point, 30 runs: from 10 s (9 atoms, 6×6×6 k-mesh, light settings) to 2.9 min (9 atoms, 96 k-points, spin-polarised) on 4 vCPUs (Intel Xeon), summing to 28 min.", "r²SCAN+U single point, 37 runs (spin-polarised): from 14 s (18 atoms, 108 k-points, light settings) to 10 min (18 atoms, 240 k-points) on 16 vCPUs, summing to 62 min.", "r²SCAN+U search for the lowest filling of the orbitals, 3 runs (spin-polarised, light settings): from 86 s (18 atoms, 12 k-points) to 6.2 min (9 atoms, 3×3×3 k-mesh) on 4 vCPUs (Intel Xeon), summing to 10 min.", "r²SCAN+U relaxation, 14 runs (spin-polarised): from 37 s (9 atoms, 252 k-points, 9 steps) to 24 min (18 atoms, 256 k-points, 18 steps) on 16 vCPUs, summing to 94 min.", "r²SCAN+U single point with band energies, 3 runs (9 atoms, 360 k-points, spin-polarised): from 20 s (bands at 34 k-points) to 37 s (bands at 164 k-points) on 16 vCPUs (Intel Xeon), summing to 86 s.", "r²SCAN+U single point with band energies (9 atoms, 60 k-points, bands at 20 k-points, spin-polarised): 40 s on 4 vCPUs (Intel Xeon).", "r²SCAN+U+SOC single point with band energies (9 atoms, 60 k-points, bands at 20 k-points): 54 s on 16 vCPUs (Intel Xeon).", "Together these used 45 vCPU-hours."]}}